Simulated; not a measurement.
{"formula": "Cu2ZnSnSe2S2", "space_group": "Fmm2", "property": "surface energy and band edges", "of": {"face": "(0 1 1)", "terminations": ["half a plane of Cu, with SeS2 at 2.29 Å beneath it as cut", "half a plane of Cu, with ZnSn at 0.12 Å beneath it as cut"]}, "method": {"name": "r²SCAN on a slab", "program": "dft"}, "notes": ["The cut leaves half of one plane on each side, and a face that ends in a whole plane can have very different values.", "The cut breaks 3.8 Cu–S (2.28 Å), 3.8 Cu–Se (2.43 Å), 1.9 Sn–Se (2.55 Å) and 1.9 Zn–Se (2.46 Å) bonds per nm², for the two new faces together.", "The slab's two sides differ, so its energy and stress are their means, and any pair of numbers is in the order of the terminations.", "The slab is bare and stoichiometric. A learned potential (PET-OMat) chose its cut.", "The values leave out spin–orbit coupling.", "The remaining notes are on the crystal's structure and ground state.", "r²SCAN puts Cu's and Ag's filled d levels too high, so such a compound's gap is typically 0.6 to 1.1 eV too narrow, and can close."], "caution": "Some of these results are doubtful; see the notes after them.", "structure": {"cell": {"a": 7.794, "b": 7.877, "c": 11.151}, "sites": [["Cu", "8b", 0.25, 0.25, 0], ["Zn", "4a", 0, 0, 0.2283], ["Sn", "4a", 0, 0, 0.7349], ["Se", "8c", 0, 0.2388, 0.3705], ["S", "8d", 0.2447, 0, 0.1036]], "relaxed_in": "r²SCAN", "starting_structure": "a calculated one from the Materials Project", "slab": {"atoms": 96, "thickness_A": 19.3, "surface_cell": {"a": 6.83, "b": 15.59, "gamma": 90.0}}}, "values": {"mean_surface_energy_J_per_m2": null, "ionisation_energy_eV": null, "electron_affinity_eV": null}, "ground_state": {"method": "r²SCAN", "program": "dft", "energy_above_hull_meV_per_atom": 21, "magnetic_order": "none"}, "notes_on_the_results": {"notes": ["As cut, the slab seems to have an electric field inside, from a polar cut or from charge that passes between its sides, and it wasn't relaxed. Another termination of this face needn't have one. Such a field tilts a slab's levels, and makes its energy depend on its thickness. So its figures are unreliable, and none is given as a value."], "on_the_method": {"known_error": "None applies, since it gives no value."}}, "run_times": {"this_property": ["The learned potential PET-OMat, first guess at the structure, which DFT may not use (8 atoms): 12 s on 4 vCPUs (AMD EPYC).", "The learned potential PET-OMat, screening and relaxations of candidate slabs, 4 runs (at most 128 atoms): from 25 s (1 face) to 2.1 min (13 faces) on 16 vCPUs (Intel Xeon), summing to 4.2 min.", "r²SCAN single point, 20 runs: from 18 s (16 atoms, 110 k-points) to 14 min (96 atoms, 32 k-points, cell with vacuum) on 16 vCPUs, summing to 36 min.", "r²SCAN single point, 6 runs: from 21 s (8 atoms, 252 k-points) to 51 s (24 atoms, 9 k-points, cell with vacuum) on 4 vCPUs (AMD EPYC), summing to 3.9 min.", "r²SCAN relaxation in a fixed cell, 6 runs (cell with vacuum): from 31 s (24 atoms, 16 k-points, 5 steps) to 97 s (40 atoms, 36 k-points, 5 steps) on 16 vCPUs (AMD EPYC), summing to 5.9 min.", "HSE06 single point with band energies, 2 runs (8 atoms, 5×5×5 k-mesh): 48 s (bands at 3 k-points) and 54 s (bands at 4 k-points) on 16 vCPUs (AMD EPYC).", "HSE06 single point, 3 runs: from 34 s (8 atoms, 5×5×5 k-mesh) to 10 min (24 atoms, 9 k-points, cell with vacuum) on 16 vCPUs (AMD EPYC), summing to 20 min.", "r²SCAN single point with band energies, 2 runs (8 atoms, bands at 1 k-point): 12 s (128 k-points) and 21 s (5×5×5 k-mesh) on 4 vCPUs (AMD EPYC).", "Together these used 18 vCPU-hours.", "These runs were for 5 cuts of its faces together."]}}